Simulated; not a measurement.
{"formula": "Ca2HfTiO6", "space_group": "P2_1/c", "property": "orbital make-up of the electronic states", "method": {"name": "r²SCAN, with Löwdin's projections of the states", "program": "our DFT code", "known_error": "In our tests on 61 crystals, our DFT code and VASP agreed within 0.05 eV on a centre and 1 point on a share nine times in ten, but another choice of orbitals often changes a share by 10 to 60% of itself, and typically moves a centre by 0.1 eV, or by 0.3 for an early metal's d and 0.7 for a metal's p."}, "notes": ["Our DFT code projects the states on free atoms' orbitals, made orthogonal by Löwdin's method, and our own script averages over energy, so counts and shares are approximate.", "A shell's centre is the mean energy of the middle 80% of its filled states, over all its element's atoms, and its marks are the means around their 10% and 90% points. Its count includes its share of the bonds, so a formally empty shell has one too.", "What a shell has below the lowest energy that is counted, as in the 2s bands of N, O and F, is left out, so its count can be short.", "Energies are from the valence-band top, and states are counted down to −12 eV. A shell may have gaps between its marks, so its centre is a mean and needn't be a level. Weight in a distant band can pull a mark far out, and the centre too.", "The shares of the highest filled and the lowest empty state are means over any states that are degenerate with them. Those within 0.3 eV can differ, since a flatter band nearby can outweigh that state.", "The rest of the states lies in shells that aren't named, such as most elements' outer s, or in no orbital, as between the atoms. Most metals' empty p shells aren't projected on, so their neighbours' counts and shares take in part of that weight.", "The empty d shell of Ca is projected on for the shares, and not for the counts.", "The d shell of Ca is wide enough to take in part of the neighbours' states, so its weight in the filled states can be too high.", "These states are calculated without spin–orbit coupling, which would split Hf 5d.", "The remaining notes are on the crystal's structure and ground state.", "In a wide-gap oxide of Ti, V, Nb, Ta, Mo or W, the gap in r²SCAN is typically 0 to 15% below the measured edge of absorption, by our tests."], "values": {"filled_shells": {"Hf 5d": {"electrons_per_atom": 1.8, "centre_eV": -2.83, "lower_mark_eV": -3.8, "upper_mark_eV": -1.2}, "Ti 3d": {"electrons_per_atom": 1.9, "centre_eV": -2.86, "lower_mark_eV": -3.8, "upper_mark_eV": -1.4}, "O 2p": {"electrons_per_atom": 5.1, "centre_eV": -1.77, "lower_mark_eV": -3.6, "upper_mark_eV": -0.3}}, "shares_within_0.3_eV_of_the_valence_band_top_percent": {"O 2p": 95, "Ca 3d": 2, "the rest": 2}, "shares_within_0.3_eV_of_the_conduction_band_bottom_percent": {"Ti 3d": 77, "Hf 5d": 14, "O 2p": 6, "Ca 3d": 2, "the rest": 1}, "shares_of_the_highest_filled_state_percent": {"O 2p": 97, "Ca 3d": 1, "the rest": 2}, "shares_of_the_lowest_empty_state_percent": {"Ti 3d": 75, "Hf 5d": 18, "O 2p": 4, "Ca 3d": 2, "the rest": 1}}, "structure": {"cell": {"a": 5.458, "b": 5.6, "c": 9.501, "beta": 124.85}, "sites": [["Ca", "4e", 0.2618, 0.0479, 0.7501], ["Hf", "2a", 0, 0, 0], ["Ti", "2d", 0.5, 0, 0.5], ["O", "4e", 0.1656, 0.0288, 0.2572], ["O", "4e", 0.2587, 0.6991, 0.0477], ["O", "4e", 0.3524, 0.2117, 0.0489]], "relaxed_in": "r²SCAN", "starting_structure": "a calculated one from the Alexandria database"}, "ground_state": {"method": "r²SCAN", "program": "our DFT code", "energy_above_hull_meV_per_atom": 12, "magnetic_order": "none"}, "run_times": {"this_property": ["Our DFT code, r²SCAN single point with density of states, 2 runs (20 atoms, 100 k-points, 700-point k-mesh for the density of states): 42 to 44 s each on 16 vCPUs (AMD EPYC).", "Of these, the runs added for the analysis of the shells (methods run: r²SCAN) used 11 vCPU-minutes.", "Of these, the runs added for the analysis of the band edges (methods run: r²SCAN) used 12 vCPU-minutes.", "A calculation may also rest on runs that weren't added for it."]}}